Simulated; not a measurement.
{"material": "amorphous SiO₂/largely crystalline HfO₂ with an oxide layer of 75% Sr and 25% Nd", "family": "dipole layers between amorphous silica and largely crystalline hafnia", "design": {"dopant": "Nd", "codopant": "Sr", "share": 75}, "added_cations_1e14_per_cm2": {"Nd": 1.81, "Sr": 5.44}, "method": "Learned potentials made this structure. NEP89 quenched the two films, and PET-MAD relaxed them, and then, with every mass set to 25 u, melted the middle of the stack at 5000 K, held it at 3200 K for 4.5 ps, cooled it to 1400 K in 9 ps and then to 100 K, and relaxed it. r²SCAN in our DFT code at 500 eV (PAW, Γ point, dipole correction) then relaxed it for up to 12 steps, towards 0.12 eV/Å. Atoms tagged 0 stayed where the potentials put them, and those tagged 2 moved as one body. The undoped stacks' and crystalline oxides' values were calculated beforehand in our DFT code, with the same PAW files. A threshold shift is the vacuum step of a blank, which is the same stack with a layer of HfO₂, less this stack's. The learned potential is poor for open 4f shells, so it melted La in place of Nd, and only the DFT relaxation tells the two apart. There Nd is trivalent, with its 4f electrons held in the core, so their levels are left out of the gap.", "check_against_measurements": "This method missed its check: for six elements, differences between mean shifts were 0.32 V off, where 0.25 was allowed and predicting no change gives 0.44. That supports a large change's direction, and not its size. The other quantities are unchecked. No measured shift was compared for Nd. Measured with Sr alone, in other stacks: the most negative of five caps of unknown dose (Kirsch et al., Applied Physics Letters, 2008), whose shifts were 0.25 to 0.6 V in size (Sivasubramani et al., VLSI Symposium 2007).", "limits": "There is no silicon channel, gate metal or fixed charge, and the layer was put at the interface by hand. The potentials have no explicit long-range electrostatics. PET-MAD's energies favour large dipoles more than r²SCAN's do, so it probably exaggerates differences between layers. The slab's free faces can set its gap. The melt's height is fixed by an assumed volume for each oxide, which the added thickness mostly repeats.", "note": "This is one small glass. Its step scatters from glass to glass by 0.6 to 1.2 V, depending on the layer, so only the mean of many is a prediction. A state's shares are as our DFT code divides it among the atoms, and another division would give other shares.", "caution": "Some of these results are doubtful; see the notes after them.", "zero_of_the_shifts": "The blank only adds HfO₂ to HfO₂, which should shift nothing, yet its vacuum step lies 0.26 ± 0.05 V from that of the stack with no layer, for an unknown cause. So the zero of these shifts is unsure by about that much, and those from the blank were mostly more negative than the measured ones.", "threshold_shift_of_all_cells_V": {"mean": -0.955, "standard_error": 0.083, "cells": 128, "mean_from_the_stack_with_no_layer": -0.69}, "r2SCAN": {"vacuum_step_hafnia_less_silica_eV": -1.178, "slab_gap_eV": 3.52, "highest_filled_state_shares": {"O": 0.95, "Si": 0.0, "Hf": 0.04, "Sr": 0.01, "Nd": 0.0}, "lowest_empty_state_shares": {"O": 0.44, "Si": 0.0, "Hf": 0.55, "Sr": 0.0, "Nd": 0.0}, "threshold_shift_V": 0.43, "largest_force_left_eV_per_angstrom": 0.28, "dopants": {"Nd": {"effective_coordination_number": 5.79, "oxygen_bond_angstrom": 2.432, "share_of_its_oxygens_on_Si": 0.18, "share_of_its_oxygens_on_Hf": 0.82}, "Sr": {"effective_coordination_number": 5.6, "oxygen_bond_angstrom": 2.53, "share_of_its_oxygens_on_Si": 0.48, "share_of_its_oxygens_on_Hf": 0.52}}, "Si_O_Si_bridges": 44, "oxygens_on_one_Si": 8, "O_O_bonds": 0}, "structure_from_the_learned_potentials": {"cell_angstrom": [10.5, 10.5, 29.0], "elements": "O Si Si O Si Si O O O O O O O O Si Si O Si O O Si O Si O O O O O O O O O Si Si Si Si O Si O O O O O O O O O Si Si Si O O Si O Si Si Si O O Si O Si O O O O O O O O Si O O O O Hf O Hf Hf O O Hf O O Hf O O O O O O O O O Hf O O O O Hf Hf O Hf Hf Hf O O Hf O Hf O O Hf Hf Hf O Hf O Hf Hf O Hf O O O O O O O O O O O O Hf O O Hf O O Hf Hf O O Sr O Sr O O Sr O Sr Nd O O Sr O O Nd Sr O", "tags": "00111101010010011110101010000111100000111001111110000100010111100000100121211221211121122222111212121221122221222221121211111112212111122221121211111111111111111", "positions_angstrom": [[3.792, 8.636, 7.629], [7.759, 6.128, 5.896], [9.194, 1.24, 9.283], [5.579, 9.828, 11.948], [10.251, 8.864, 8.811], [9.629, 8.419, 11.671], [2.529, 9.743, 5.7], [4.306, 4.971, 9.82], [0.84, 8.974, 7.503], [9.539, 7.425, 8.753], [9.82, 1.981, 8.032], [0.315, 0.647, 6.012], [0.209, 8.844, 10.397], [5.934, 2.507, 5.606], [5.158, 8.145, 8.37], [7.058, 10.167, 11.39], [8.764, 3.317, 11.995], [3.214, 1.064, 9.118], [1.673, 3.35, 14.925], [5.305, 6.587, 7.988], [2.838, 3.006, 11.762], [7.894, 6.068, 7.507], [5.243, 4.006, 10.71], [7.062, 10.428, 5.56], [8.091, 2.47, 9.707], [6.581, 5.103, 5.448], [7.075, 1.338, 7.758], [5.059, 8.904, 5.322], [7.426, 7.683, 5.487], [5.036, 8.278, 9.96], [3.225, 8.655, 12.111], [4.221, 2.973, 15.188], [8.111, 3.848, 10.592], [0.003, 4.905, 6.035], [1.467, 10.311, 6.785], [2.9, 5.617, 5.829], [6.392, 8.9, 7.628], [5.436, 4.038, 5.913], [5.651, 2.622, 10.051], [4.375, 3.681, 12.028], [6.724, 0.253, 9.908], [0.161, 3.307, 5.882], [8.515, 2.015, 5.709], [6.72, 4.575, 11.096], [8.085, 8.931, 11.242], [9.944, 1.207, 10.756], [2.79, 2.206, 10.27], [9.201, 1.675, 12.179], [6.087, 1.452, 9.033], [7.073, 1.446, 6.139], [10.377, 5.223, 7.634], [4.625, 1.343, 8.337], [3.629, 8.592, 5.993], [8.908, 4.999, 9.81], [6.535, 8.962, 5.989], [9.963, 1.967, 6.412], [4.356, 5.309, 8.253], [2.875, 1.882, 13.006], [9.2, 5.596, 5.314], [2.834, 2.259, 14.656], [3.43, 10.298, 10.131], [4.287, 9.196, 11.106], [9.255, 10.177, 8.757], [1.372, 5.433, 5.361], [4.016, 4.548, 5.242], [2.956, 5.472, 7.454], [5.168, 4.098, 7.528], [2.117, 0.875, 7.858], [10.092, 9.395, 12.862], [3.246, 7.139, 5.421], [9.157, 5.873, 8.487], [7.762, 0.879, 12.27], [4.25, 7.445, 23.758], [3.552, 8.164, 15.701], [0.753, 10.259, 23.713], [5.392, 8.145, 16.531], [4.198, 8.982, 20.106], [0.752, 3.64, 22.223], [4.253, 8.891, 22.236], [0.251, 9.674, 16.05], [6.005, 5.054, 21.742], [2.491, 8.012, 19.366], [7.731, 5.984, 19.79], [9.246, 1.318, 18.096], [4.252, 3.639, 22.225], [9.231, 7.009, 17.142], [2.457, 10.044, 18.265], [6.004, 10.304, 21.752], [0.752, 5.005, 23.698], [7.75, 10.259, 23.713], [7.754, 5.006, 23.698], [2.503, 5.053, 21.742], [8.278, 3.227, 19.988], [0.72, 6.105, 19.253], [2.38, 4.598, 19.436], [7.75, 2.201, 23.754], [5.364, 9.814, 17.568], [7.75, 7.446, 23.757], [0.458, 1.064, 20.083], [6.001, 6.301, 23.328], [9.061, 1.231, 20.086], [4.25, 2.199, 23.756], [0.752, 8.893, 22.238], [7.448, 6.018, 16.502], [5.762, 5.6, 19.488], [2.503, 2.525, 21.941], [9.502, 7.778, 21.946], [7.752, 8.892, 22.237], [9.501, 10.305, 21.757], [5.801, 10.336, 19.452], [6.001, 7.778, 21.945], [2.502, 10.306, 21.754], [9.501, 6.3, 23.328], [9.5, 1.058, 23.337], [2.502, 6.301, 23.328], [0.895, 8.817, 20.177], [9.471, 5.026, 19.665], [0.752, 2.201, 23.753], [7.93, 2.846, 17.729], [6.002, 1.054, 23.335], [4.375, 1.17, 19.804], [0.503, 6.025, 17.105], [1.579, 7.777, 17.528], [2.533, 0.84, 15.443], [0.644, 3.806, 20.212], [10.196, 1.706, 13.381], [2.464, 2.568, 18.751], [9.501, 2.526, 21.943], [4.256, 10.257, 23.71], [7.82, 2.56, 15.843], [4.253, 5.005, 23.698], [3.629, 6.339, 19.493], [2.342, 4.951, 17.393], [9.451, 4.422, 17.687], [2.375, 0.836, 19.803], [9.503, 5.053, 21.741], [6.0, 2.526, 21.942], [7.751, 3.64, 22.224], [2.503, 7.779, 21.946], [4.395, 3.994, 19.917], [2.164, 9.5, 16.357], [2.502, 1.056, 23.336], [7.83, 9.973, 19.902], [0.752, 7.445, 23.757], [10.447, 4.808, 13.279], [6.555, 1.588, 18.544], [1.55, 10.389, 12.063], [5.897, 7.029, 18.066], [7.161, 7.942, 15.734], [10.336, 1.641, 15.73], [6.43, 4.394, 17.897], [9.722, 9.055, 18.317], [4.568, 2.553, 17.82], [9.641, 6.924, 12.222], [1.73, 4.085, 11.927], [6.531, 3.704, 14.19], [5.466, 5.838, 15.645], [8.262, 5.331, 14.921], [3.214, 5.456, 15.247], [9.434, 7.937, 14.642], [0.922, 6.207, 15.19]]}, "structure_after_r2SCAN": {"cell_angstrom": [10.5, 10.5, 29.0], "elements": "O Si Si O Si Si O O O O O O O O Si Si O Si O O Si O Si O O O O O O O O O Si Si Si Si O Si O O O O O O O O O Si Si Si O O Si O Si Si Si O O Si O Si O O O O O O O O Si O O O O Hf O Hf Hf O O Hf O O Hf O O O O O O O O O Hf O O O O Hf Hf O Hf Hf Hf O O Hf O Hf O O Hf Hf Hf O Hf O Hf Hf O Hf O O O O O O O O O O O O Hf O O Hf O O Hf Hf O O Sr O Sr O O Sr O Sr Nd O O Sr O O Nd Sr O", "tags": "00111101010010011110101010000111100000111001111110000100010111100000100121211221211121122222111212121221122221222221121211111112212111122221121211111111111111111", "positions_angstrom": [[3.792, 8.636, 7.629], [7.759, 6.128, 5.896], [8.852, 1.176, 9.056], [5.491, 9.924, 11.86], [10.173, 8.891, 8.724], [9.499, 8.432, 11.561], [2.529, 9.743, 5.7], [4.229, 4.967, 9.808], [0.84, 8.974, 7.503], [9.534, 7.419, 8.723], [9.82, 1.981, 8.032], [0.315, 0.647, 6.012], [0.078, 8.939, 10.32], [5.934, 2.507, 5.606], [5.158, 8.145, 8.37], [7.003, 10.182, 11.372], [8.577, 3.244, 11.867], [3.192, 1.111, 9.104], [1.741, 2.963, 14.798], [5.305, 6.587, 7.988], [2.845, 2.979, 11.737], [7.894, 6.068, 7.507], [5.169, 4.041, 10.728], [7.062, 10.428, 5.56], [7.836, 2.621, 9.467], [6.581, 5.103, 5.448], [7.075, 1.338, 7.758], [5.059, 8.904, 5.322], [7.426, 7.683, 5.487], [5.028, 8.319, 9.945], [3.155, 8.62, 12.0], [4.32, 2.836, 14.915], [8.006, 3.884, 10.482], [0.003, 4.905, 6.035], [1.467, 10.311, 6.785], [2.9, 5.617, 5.829], [6.392, 8.9, 7.628], [5.436, 4.038, 5.913], [5.486, 2.572, 10.196], [4.343, 3.755, 12.075], [6.864, 0.371, 9.879], [0.161, 3.307, 5.882], [8.515, 2.015, 5.709], [6.645, 4.667, 10.953], [7.947, 8.897, 11.151], [9.571, 1.142, 10.537], [2.742, 2.298, 10.201], [9.082, 1.619, 12.034], [6.085, 1.574, 9.069], [7.073, 1.446, 6.139], [10.377, 5.223, 7.634], [4.625, 1.343, 8.337], [3.629, 8.592, 5.993], [8.935, 5.007, 9.819], [6.535, 8.962, 5.989], [9.963, 1.967, 6.412], [4.356, 5.309, 8.253], [2.959, 1.713, 12.805], [9.2, 5.596, 5.314], [2.985, 2.002, 14.467], [3.38, 10.348, 10.107], [4.222, 9.232, 11.052], [9.112, 10.119, 8.499], [1.372, 5.433, 5.361], [4.016, 4.548, 5.242], [2.956, 5.472, 7.454], [5.168, 4.098, 7.528], [2.117, 0.875, 7.858], [9.924, 9.394, 12.772], [3.246, 7.139, 5.421], [9.157, 5.873, 8.487], [7.68, 0.823, 12.337], [4.198, 7.012, 23.314], [3.477, 7.74, 15.062], [0.7, 9.826, 23.269], [5.335, 7.502, 15.921], [4.254, 8.552, 19.709], [0.7, 3.207, 21.779], [4.2, 8.458, 21.792], [0.631, 9.45, 15.652], [5.952, 4.622, 21.298], [2.544, 7.655, 19.05], [7.709, 5.566, 19.143], [9.188, 1.028, 17.654], [4.199, 3.206, 21.782], [9.452, 6.85, 16.952], [2.297, 9.684, 18.062], [5.951, 9.872, 21.308], [0.699, 4.572, 23.254], [7.697, 9.826, 23.269], [7.702, 4.573, 23.254], [2.45, 4.62, 21.298], [8.159, 2.805, 19.545], [0.737, 5.616, 18.866], [2.339, 4.213, 19.008], [7.697, 1.768, 23.31], [4.776, 9.16, 17.054], [7.697, 7.013, 23.313], [0.36, 0.474, 19.562], [5.948, 5.868, 22.884], [8.971, 0.845, 19.64], [4.197, 1.766, 23.312], [0.7, 8.46, 21.795], [7.749, 5.847, 16.582], [5.671, 5.16, 19.058], [2.45, 2.092, 21.497], [9.45, 7.345, 21.503], [7.699, 8.459, 21.793], [9.448, 9.872, 21.313], [5.662, 9.885, 18.778], [5.948, 7.345, 21.501], [2.448, 9.873, 21.31], [9.448, 5.867, 22.884], [9.448, 0.625, 22.893], [2.449, 5.868, 22.884], [0.822, 8.232, 19.785], [9.458, 4.582, 19.214], [0.699, 1.768, 23.309], [7.802, 2.431, 17.199], [5.948, 0.621, 22.891], [4.35, 0.744, 19.25], [0.693, 5.796, 16.759], [1.816, 7.417, 17.166], [2.935, 0.585, 15.265], [0.582, 3.307, 19.768], [10.294, 1.695, 13.028], [2.368, 2.233, 18.283], [9.448, 2.093, 21.499], [4.203, 9.824, 23.266], [7.985, 2.295, 15.327], [4.2, 4.572, 23.255], [3.638, 5.929, 19.13], [2.419, 4.64, 16.974], [9.263, 4.164, 17.249], [2.311, 0.612, 19.427], [9.45, 4.62, 21.297], [5.947, 2.093, 21.498], [7.698, 3.207, 21.78], [2.45, 7.346, 21.502], [4.333, 3.553, 19.497], [2.545, 9.202, 16.063], [2.449, 0.623, 22.892], [7.71, 9.72, 19.343], [0.699, 7.012, 23.313], [10.258, 4.731, 13.057], [6.367, 1.039, 17.632], [1.446, 10.305, 12.022], [5.872, 6.573, 17.61], [7.266, 7.682, 15.612], [10.422, 1.369, 15.398], [6.282, 3.935, 17.458], [10.099, 9.006, 17.892], [4.471, 2.283, 17.343], [9.565, 6.918, 12.045], [1.824, 4.107, 12.101], [6.548, 3.739, 14.03], [5.292, 5.63, 15.128], [8.285, 5.239, 14.832], [3.109, 5.121, 14.642], [9.491, 7.783, 14.49], [0.906, 5.951, 14.819]]}, "notes_on_the_results": {"known_limit": "Where our DFT code holds a lanthanide's 4f shell in the core, it uses pslibrary's PAW files with an added f projector. That projector was set by agreement with VASP, so a repeat in VASP isn't wholly independent. "}, "run_times": ["melt and quench of 2 cells with the learned potential PET-MAD, 64 runs (161 atoms): 1,930 to 5,712 s each on 4 vCPUs (AMD EPYC, Intel Xeon).", "r²SCAN relaxation in our DFT code, 128 runs (161 atoms): 146 to 1,354 s each on 16 vCPUs (AMD EPYC, Intel Xeon).", "HSE06 single point in our DFT code, 4 runs (161 atoms): 535 to 1,103 s each on 16 vCPUs (AMD EPYC, Intel Xeon)."]}